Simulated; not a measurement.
{"formula": "CrSb", "space_group": "P6_3/mmc", "property": "surface energy and work function", "of": {"face": "(0 0 0 1)", "termination": "half a plane of Cr, with Sb at 1.38 Å beneath it as cut"}, "method": {"name": "r²SCAN on a slab", "program": "dft", "known_error": "In our r²SCAN tests on four faces of Fe and Ni, work functions were 0.25 to 1.0 eV too low, and Fe's mean surface energy matched measurement; other magnets' are untested."}, "notes": ["The slab was started in the crystal's magnetic order, and no other was tried at the face.", "The surface stress is rough: in our test on one face of a metal, it went from 0.8 to 1.9 N/m with the mesh and the thickness.", "The moments are sizes, for each element's outermost atoms, however deep those lie. Each is within a sphere whose radius is about 0.4 of its atom's shortest bond, so a change in that bond at the face changes the value by that alone.", "The cut leaves half of one plane on each side, and a face that ends in a whole plane can have very different values.", "The cut breaks 19.9 Cr–Sb (2.78 Å) and 6.6 Cr–Cr (2.77 Å) bonds per nm², for the two new faces together.", "The slab is bare and stoichiometric. A learned potential (PET-OMat) chose its cut and starting positions, from which r²SCAN relaxed it. A reconstruction may have been missed, and no other thickness was tried.", "The values leave out spin–orbit coupling.", "The remaining notes are on the crystal's structure and ground state.", "r²SCAN can give a metal moments that are too large, or that the real one lacks, and can choose the wrong order.", "r²SCAN's large moments on Cr made several metals' volumes over 5% too large in our tests."], "caution": "The crystal's structure or ground state is in some doubt; see the notes after the results.", "structure": {"cell": {"a": 4.171, "c": 5.541}, "sites": [["Cr", "2a", 0, 0, 0], ["Sb", "2c", "1/3", "2/3", 0.25]], "relaxed_in": "r²SCAN", "starting_structure": "a measured one from the Crystallography Open Database", "slab": {"atoms": 24, "thickness_A": 16.6, "surface_cell": {"a": 4.17, "b": 7.23, "gamma": 90.0}}}, "values": {"surface_energy_J_per_m2": 1.24, "work_function_eV": 3.7, "tensile_surface_stress_averaged_over_directions_N_per_m": 0.8, "outer_atoms_move_out_from_slab_middle_A": {"Cr": -0.2}, "moment_within_spheres_of_topmost_atoms_μB": {"Cr": 3.65}, "their_moment_within_spheres_in_the_crystal_μB": {"Cr": 3.24}}, "ground_state": {"method": "r²SCAN", "program": "dft", "energy_above_hull_meV_per_atom": 0, "magnetic_order": "antiferromagnetic"}, "notes_on_the_results": {"notes": ["Another cut of this face gives 1.28 J/m², as the mean of its two sides.", "Another cut of this face gives 1.26 J/m².", "The remaining notes are on the crystal's structure and ground state.", "Its volume ends 5% larger than in the measured structure from which it began, which is beyond the usual error."]}, "run_times": {"this_property": ["The learned potential PET-OMat, first guess at the structure, which DFT may not use (4 atoms): 7 s on 4 vCPUs (Intel Xeon).", "The learned potential PET-OMat, screening and relaxations of candidate slabs, 3 runs (at most 96 atoms): from 29 s (1 face) to 70 s (13 faces) on 16 vCPUs (Intel Xeon), summing to 2.1 min.", "r²SCAN relaxation in a fixed cell, 6 runs (spin-polarised, cell with vacuum): from 27 s (12 atoms, 81 k-points, 4 steps) to 2.5 min (32 atoms, 30 k-points, 5 steps) on 16 vCPUs (Intel Xeon), summing to 8.7 min.", "r²SCAN single point, 8 runs (spin-polarised): from 28 s (12 atoms, 169 k-points, cell with vacuum) to 2.8 min (24 atoms, 104 k-points, cell with vacuum) on 16 vCPUs (Intel Xeon), summing to 11 min.", "r²SCAN single point, 3 runs (4 atoms, spin-polarised): from 23 s (2,028 k-points) to 2.2 min (2,340 k-points) on 4 vCPUs (Intel Xeon), summing to 4.5 min.", "Together these used 6.3 vCPU-hours.", "These runs were for 6 cuts of its faces together."]}}